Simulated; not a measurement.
{"formula": "CaAgBiF6", "space_group": "P4_2nm", "property": "band gap under pressure", "method": {"name": "r²SCAN, from cells of slightly less and more volume with the shape and atoms relaxed, at 0 K", "program": "dft", "known_error": "In our tests of r²SCAN on nine mostly stiff crystals without moments, the gap's dE/d ln V was on average 1.0 eV from the measured one and its dE/dP 7 meV per GPa, though a soft crystal's error per GPa can be many times that."}, "notes": ["The slopes leave out spin–orbit coupling, which can change them.", "The remaining notes are on the crystal's structure and ground state.", "r²SCAN puts Cu's and Ag's filled d levels too high, so such a compound's gap is typically 1 to 2 eV too narrow, and can close.", "With spin–orbit coupling a gap in r²SCAN is usually too narrow, so it needn't be nearer the real one than the gap without."], "caution": "Some of these results are doubtful; see the notes after them.", "values": {"gap_slope_with_pressure_meV_per_GPa": -69.3, "gap_slope_with_log_volume_eV": 4.0, "least_direct_gap_slope_with_log_volume_eV": 4.01, "hydrostatic_bulk_modulus_GPa": 57.7}, "structure": {"cell": {"a": 5.298, "c": 11.082}, "sites": [["Ag", "2a", 0, 0, 0], ["Ca", "2a", 0, 0, 0.3338], ["Bi", "2a", 0, 0, 0.6653], ["F", "4c", 0.1846, 0.1846, 0.4969], ["F", "4c", 0.1998, 0.1998, 0.1816], ["F", "4c", 0.1999, 0.1999, 0.8156]], "relaxed_in": "r²SCAN", "starting_structure": "a calculated one from the Alexandria database"}, "ground_state": {"method": "r²SCAN", "program": "dft", "energy_above_hull_meV_per_atom": 88, "band_gap_eV": 3.74, "band_gap_with_spin_orbit_eV": 3.11, "magnetic_order": "none"}, "notes_on_the_results": {"notes": ["With 2% less and more volume (steps of 0.02 in ln V), and the shape and atoms relaxed, the pressure changes by +1.21 and −1.10 GPa, which is a bulk modulus of 57.7 GPa. Each 1% of volume changes a by 0.49% and c by 0.02%.", "The r²SCAN gap changes by −81 meV when squeezed and by +79 meV when stretched, so dE/d ln V is 4.00 eV and dE/dP is −69.3 meV per GPa.", "The least direct gap changes by −81 meV when squeezed and by +79 meV when stretched, so its dE/d ln V is 4.01 eV and its dE/dP is −69.5 meV per GPa.", "A small strain leads to a lower energy, so the structure may be unstable, and these results are for it with its symmetry kept."]}, "run_times": {"this_property": ["r²SCAN relaxation in a fixed cell, 5 runs (18 atoms, 128 k-points): from 12 s (2 steps) to 28 s (5 steps) on 16 vCPUs (AMD EPYC), summing to 92 s.", "r²SCAN single point with band energies, 3 runs (18 atoms, 32 k-points): from 18 s (bands at 18 k-points) to 20 s (bands at 19 k-points) on 4 vCPUs (AMD EPYC), summing to 57 s.", "Together these used 28 vCPU-minutes."]}}